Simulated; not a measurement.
{"fragment": "H", "formula": "H", "covered_by": "I*, 7 in the cell, or 5.6 a nm²", "face": "tetragonal WSi₂(112)", "about": "Part of a network of reactions for the thermal atomic layer deposition of WSi2 on itself. The slab was cut from the crystal at rev-vdW-DF2's lattice (a = 3.226, c = 7.858 Å), and is 8.4 Å thick, with its lowest 57% of atoms held and Si outermost. In rev-vdW-DF2 it had the lowest surface energy of 19 endings of 9 low-index faces that aren't polar, each in its smallest cell, at chemical potentials midway between those of the film's equilibria with its two neighbouring solids. In rev-vdW-DF2's tests of this slab with Cl, CO and an adatom, a finer k-mesh than the energies' moved an energy of adsorption by up to 0.005 eV (0.3%), a wider cell (where the site was the same) by 0.04 eV (2.4%), and more held layers by 0.09 eV (5.5%), where the percentages are of those energies' mean size. Its outer atoms shift off their symmetric places, in patterns that lie within 0.02 eV a cell of one another. The film is taken to be this form of the crystal, though it may grow in another, or be amorphous.", "method": "Plane-wave PAW DFT in our DFT code. rev-vdW-DF2 made the structures and vibrations, from starts that learned potentials proposed, and r²SCAN+rVV10, optB88-vdW and RPBE are single points on those structures. optB88-vdW is close kin to rev-vdW-DF2, so their agreement shows little. RPBE has no dispersion, so it binds large fragments too weakly, to the slab and to each other. A star marks what is adsorbed. Energies are electronic, with no zero-point energy unless they say so. PET-MAD ran with D3 dispersion. The slab is W24Si60, with its lowest 48 atoms held, in a cell of 1.24 nm² by 25 Å, with a dipole correction. Its k-mesh is 2×2 shifted for structures and 3×3 for energies, which are extrapolated from a Gaussian smearing of 0.2 eV. Each energy had a search for lower electronic states. rev-vdW-DF2's also tested for a magnet, and the other methods have spin only where it found one. In a bond or a structure the slab's atoms are marked (s) and the layer's (l), and z is from the slab's highest atom under the layer alone. Atoms count as bonded within 1.22 times the sum of their covalent radii plus 0.1 Å, and hollows of different stacking aren't told apart. Wavenumbers are with the slab held still, so by the reduced mass the stretch of a bond to one of its atoms is too low, by up to about half where that atom is much the lighter. The layer is held still too, so the stretch of a heavy atom's bond to one of its light atoms can be several times too low. The layer's copies are spectators, and whatever the equation names is added to them. Every structure has that same count, which stay whole on the slab but are arranged anew, and its energy is taken against the layer alone, as its own search arranged it, which needn't be the lowest way. What is added can squeeze the spectators into the rest of a small cell, which can cost more than on a wide face at this coverage. Only a metal atom that is added, bare or in a complex, may bond to spectators, and not if one of its ligands is their like. Any other bond to one counts as another species, and so as another step. Whether such a layer would form, or last at a process's temperature, isn't tested here.", "the_layer_alone_in_rev-vdW-DF2": {"copies_by_their_bonds": {"I to 1 Si": 6, "I to 2 Si and 1 W": 1}, "it_rebuilds_the_face": "It moves atoms of the slab by up to about 1.4 Å."}, "known_errors": ["Against 9 binding energies of H, O and small molecules on Ru, Rh and Ir, derived from measurements, the mean absolute error was 0.33 eV (29% of the mean size) in rev-vdW-DF2, 0.49 (43%) in r²SCAN+rVV10, 0.33 (29%) in optB88-vdW and 0.29 (25%) in RPBE. In rev-vdW-DF2, all of them were too strong. RPBE's error is mostly that of NH₃ and two alkanes, which it binds too weakly or not at all. In rev-vdW-DF2, 7 differences between them of over 0.2 eV (0.61 on average) were 25% off, and 100% had the right sign. So rev-vdW-DF2 missed our pass mark (0.2 eV and 25%, with differences under 50% off and 85% right in sign). Trends between faces are barely tested. No measured case had a halogen, a precursor or a large ligand, or was on Mo or a compound.", "That check is of clean faces. Among spectators only two values were checked, water's binding among O on Ru and CO's barrier to burning among O on Rh (with 0.44 of a layer, against the measured 0.5), and the mean absolute error was 0.18 eV (20% of the mean size) in rev-vdW-DF2, 0.33 (37%) in r²SCAN+rVV10, 0.18 (21%) in optB88-vdW and 0.27 (30%) in RPBE. These are too few for a pass.", "A lower arrangement may exist. A fragment that is no step's reactant has seldom had such a start.", "Of 161 random states and tops on covered faces, a search twice as long from another seed found one lower by over 0.1 eV for 29 (18%), by 1.12 eV at most, and only a higher one for 25. It found one for 1 of the 2 that had none.", "In 14 random cases with no spin in the narrower cells, VASP's r²SCAN+rVV10 gave the saddles' heights over their two ends within 0.008 eV of this program's on average (1.0% of their mean size), and 0.04 eV at worst."], "search": "The learned potential PET-MAD relaxed 124 starts, and then 96 changes to the lowest. Some were set aside, as it bonded to a spectator (11 starts); one of the slab's atoms left its site (5 starts). Another learned potential relaxed the lowest again. DFT relaxed 5 of the proposed structures.", "reaction": "0.5 H2(g) → H*", "its_energy_eV": {"covered": {"rev-vdW-DF2": -0.24, "r²SCAN+rVV10": -0.33, "optB88-vdW": -0.19, "RPBE": -0.1, "range": "0.23 eV, 107% of their mean size (0.14 eV without RPBE)", "signs": "agree"}, "clean": {"rev-vdW-DF2": -0.57, "r²SCAN+rVV10": -0.68, "optB88-vdW": -0.58, "RPBE": -0.52}}, "rise_from_the_clean_face_eV": {"rev-vdW-DF2": 0.33, "r²SCAN+rVV10": 0.36, "optB88-vdW": 0.39, "RPBE": 0.42, "range": "0.09 eV, 24% of their mean size (0.06 eV without RPBE)", "signs": "agree"}, "in_rev-vdW-DF2": {"bonded": "H to 1 W", "bonded_on_the_clean_face": "H to 1 Si", "bonds_to_the_slab_Å": {"H1–W(s)": [1.74]}, "bader_charge_e": -0.28, "work_function_eV": {"the_layer_alone": 5.13, "with_it": 5.09}, "wavenumbers_cm-1": "393 512 1841", "to_the_nearest_spectators_Å": ["H1–I(l) 2.92", "H1–I(l) 3.30", "H1–I(l) 5.00"], "structure_Å": "H1 0.00 0.00 0.22; W(s) 0.24 0.15 -1.50; I(l) -1.62 -1.40 2.22; I(l) 1.16 2.39 2.19; I(l) 1.37 -4.37 2.22"}, "notes_on_the_results": {"doubts": ["H*, with the layer, moves an atom of the slab by about 1.42 Å, so it doesn't simply lie on the face as that was cut."]}, "run_times": ["a search for a fragment's layers with the learned potential PET-MAD (102 atoms): 2,948 s on 16 vCPUs (AMD EPYC).", "anneals by molecular dynamics, and relaxations with a learned potential, and not DFT (91 atoms): 115 s on one shared H100.", "relaxations with a learned potential, and not DFT, 2 runs (91 to 92 atoms): 1 to 2 s each on one shared H100.", "rev-vdW-DF2 relaxation of a slab in our DFT code, 9 runs (91 to 92 atoms): 74 to 220 s each on 16 vCPUs (AMD EPYC, Intel Xeon).", "rev-vdW-DF2 single point on a slab in our DFT code, with a search for lower electronic states, 3 runs (91 to 92 atoms): 32 to 322 s each on 16 vCPUs (AMD EPYC, Intel Xeon).", "a search for a fragment's poses with the learned potential PET-MAD (85 atoms): 98 s on 16 vCPUs (AMD EPYC).", "a search for a fragment's poses among spectators with the learned potential PET-MAD (92 atoms): 466 s on 16 vCPUs (Intel Xeon).", "r²SCAN+rVV10 single point on a slab in our DFT code, with a search for lower electronic states, 2 runs (91 to 92 atoms): 120 to 377 s each on 16 vCPUs (AMD EPYC, Intel Xeon).", "optB88-vdW single point on a slab in our DFT code, with a search for lower electronic states, 2 runs (91 to 92 atoms): 55 to 58 s each on 16 vCPUs (AMD EPYC).", "RPBE single point on a slab in our DFT code, with a search for lower electronic states, 2 runs (91 to 92 atoms): 39 to 57 s each on 16 vCPUs (AMD EPYC).", "rev-vdW-DF2 force constants of an adsorbate by finite differences in our DFT code (92 atoms): 309 s on 16 vCPUs (Intel Xeon)."]}